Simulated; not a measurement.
{"step": "cyclo[CCCH2CH2CCHCH2CH]* + O* → cyclo[CCCH2CH2CCCH2CH]* + OH*", "face": "Rh(211)", "about": "Part of a network of reactions for the thermal atomic layer deposition of Rh on itself. The slab was cut from the crystal at rev-vdW-DF2's lattice (a = 3.811 Å), and is 8.4 Å thick, with its lowest 50% of atoms held. It has (111) terraces three atoms wide, between (100) steps. In rev-vdW-DF2's tests of this slab with Cl, CO and an adatom, a finer k-mesh than the energies' moved an energy of adsorption by up to 0.02 eV (1.3%), a wider cell (where the site was the same) by 0.006 eV (0.4%), and more held layers by 0.03 eV (1.7%), where the percentages are of those energies' mean size. The clean slab has no moment in rev-vdW-DF2, but r²SCAN+rVV10 has a magnetic state that is 2 meV an atom lower, which isn't used.", "method": "Plane-wave PAW DFT in our DFT code. rev-vdW-DF2 made the structures and vibrations, from starts that learned potentials proposed, and r²SCAN+rVV10, optB88-vdW and RPBE are single points on those structures. optB88-vdW is close kin to rev-vdW-DF2, so their agreement shows little, and RPBE has no dispersion, so it binds large fragments too weakly. A star marks what is adsorbed. Each fragment is alone in its cell on a clean face, where a film that grows is crowded and rough. Energies are electronic, with no zero-point energy unless they say so. The slab is Rh72, with its lowest 36 atoms held, in a cell of 1.07 nm² by 25 Å, with a dipole correction. Its k-mesh is 2×2 shifted for structures and 3×3 for energies, which are extrapolated from a Gaussian smearing of 0.2 eV. Each energy had a search for lower electronic states. rev-vdW-DF2's also tested for a magnet, and the other methods have spin only where it found one. Wavenumbers are with the slab held still, so by the reduced mass the stretch of a bond to one of its atoms is too low, by up to about half where that atom is much the lighter. Reactants and products are each at their lowest found, and apart, from runs that aren't among those timed here. Atoms count as bonded within 1.22 times the sum of their covalent radii plus 0.1 Å, and hollows of different stacking aren't told apart.", "search": "The learned potential PET-MAD began 18 scans and 40 guesses with the bonds half made, and refined the lowest, which it also tried at 24 other places. Another learned potential climbed from 32 copies of the lowest tops. DFT tried 4 of the lowest paths, and a lower one may exist. Moves between sites and conformers are taken to be faster than the step. One calculator jumped between all these structures, which is the likely cause of any warning on its trajectory's energy.", "known_errors": ["Against 15 barriers of small molecules on Ru, Rh, Ir and NiAl, derived from measurements (three are those of functionals that match molecular beams, one of them RPBE), the mean absolute error was 0.41 eV (46% of the mean size) in rev-vdW-DF2, 0.50 (55%) in r²SCAN+rVV10, 0.35 (39%) in optB88-vdW and 0.16 (18%) in RPBE. On average rev-vdW-DF2 put the 7 from the gas 0.56 eV (77%) too low, the 5 splittings on the surface 0.29 eV (31%) too low and the 3 recombinations 0.28 eV (22%) too high. In rev-vdW-DF2, 29 differences between them of over 0.2 eV (0.87 on average) were 58% off, and 86% had the right sign. So rev-vdW-DF2 missed our pass mark (0.2 eV and 25%, with differences under 50% off and 85% right in sign). RPBE met it. Trends between faces are barely tested. No measured case had a halogen, a precursor or a large ligand, or was on Mo or a silicide.", "A random 162 steps were searched again on PET-MAD alone, about three times as hard and from another seed. In rev-vdW-DF2 its top was over 0.1 eV lower (about 14% of a typical barrier) in 24, and that much higher in 11. Only 10 of the lower ones were converged saddles that lead to the products, and those were at most 0.5 eV lower.", "As a test of the program alone, VASP made r²SCAN+rVV10 single points on the same structures for 1099 steps of smaller fragments without spin. Its barriers differed from our DFT code's by a mean 0.004 eV (0.6% of their mean size), and by at most 0.03."], "outcome": "The top is a saddle that was converged on DFT's forces, with a negative curvature along its mode. DFT relaxations from its two sides gave the structures before and after it. Those could stop at 0.05 eV/Å, so either may be a shelf and no true minimum.", "top_above_the_reactants_eV": {"rev-vdW-DF2": 1.31, "r²SCAN+rVV10": 1.35, "optB88-vdW": 1.42, "RPBE": 1.62, "range": "0.31 eV, 22% of their mean size (0.11 eV without RPBE)"}, "reaction_energy_eV": {"rev-vdW-DF2": -0.78, "r²SCAN+rVV10": -0.88, "optB88-vdW": -0.7, "RPBE": -0.55, "range": "0.33 eV, 45% of their mean size (0.18 eV without RPBE)", "signs": "agree"}, "rates": {"about": "By transition-state theory, at kT/h over the highest in free energy of the top and the two sides, with no tunnelling, diffusion or count of equivalent paths. Where two fragments meet, a constant is per site, and is to be multiplied by both coverages. The adsorbate's atoms vibrate harmonically on a rigid slab, with imaginary modes and those under 50 cm⁻¹ raised to that, which understates the entropy of what is loosely bound.", "°C": [200, 300, 400], "forward": {"rev-vdW-DF2_zero_point_change_to_the_top_eV": -0.16, "rev-vdW-DF2_prefactor_over_the_top_at_300_°C_per_s": "5.0e+12", "log10_rate_constant_per_s": {"rev-vdW-DF2": [0.4, 2.6, 4.2], "r²SCAN+rVV10": [0.0, 2.2, 3.9], "optB88-vdW": [-0.8, 1.6, 3.3], "RPBE": [-2.9, -0.1, 1.9], "range": [3.3, 2.7, 2.3], "range_without_RPBE": [1.2, 1.0, 0.9]}}, "backward": {"rev-vdW-DF2_zero_point_change_to_the_top_eV": -0.16, "rev-vdW-DF2_prefactor_over_the_top_at_300_°C_per_s": "4.3e+12", "log10_rate_constant_per_s": {"rev-vdW-DF2": [-7.9, -4.3, -1.7], "r²SCAN+rVV10": [-9.4, -5.6, -2.8], "optB88-vdW": [-8.3, -4.6, -2.0], "RPBE": [-8.8, -5.0, -2.4], "range": [1.5, 1.3, 1.1], "range_without_RPBE": [1.5, 1.3, 1.1]}}}, "in_rev-vdW-DF2": {"apart": {"cyclo[CCCH2CH2CCHCH2CH]*": "C to 2 Rh (×3); C to 1 Rh (×2)", "O*": "O to 2 Rh", "cyclo[CCCH2CH2CCCH2CH]*": "C to 2 Rh (×4); C to 1 Rh", "OH*": "O to 2 Rh"}, "along_the_path": {"before": {"eV_against_the_top_on_the_structures_mesh": -1.16, "parting_C10–H11_Å": 1.11, "forming_H11–O17_Å": 2.77, "bonded": "C to 2 Rh (×3); C to 1 Rh (×2); O to 2 Rh"}, "top": {"eV_against_the_top_on_the_structures_mesh": 0.0, "parting_C10–H11_Å": 1.42, "forming_H11–O17_Å": 1.39, "bonded": "C to 2 Rh (×4); H to 1 Rh; C to 1 Rh; O to 2 Rh"}, "after": {"eV_against_the_top_on_the_structures_mesh": -1.56, "parting_C10–H11_Å": 2.89, "forming_H11–O17_Å": 0.98, "bonded": "C to 2 Rh (×4); C to 1 Rh; O to 2 Rh"}}, "at_the_top": {"bonds_to_the_slab_Å": {"C1–Rh(s)": [2.04, 2.1], "C2–Rh(s)": [2.1, 2.15], "C9–Rh(s)": [2.07, 2.15], "C10–Rh(s)": [2.2, 2.3], "H11–Rh(s)": [1.77], "C15–Rh(s)": [2.29], "O17–Rh(s)": [1.93, 2.08]}, "own_bonds_Å": {"C1–C2": 1.46, "C2–C3": 1.52, "C3–C6": 1.57, "C6–C9": 1.51, "C9–C10": 1.4, "C10–C12": 1.53, "C1–C15": 1.47, "C12–C15": 1.52}, "bader_charge_e": -1.19, "bader_charges_e": {"C1": -0.22, "C2": -0.2, "C3": 0.04, "C6": 0.04, "C9": -0.19, "C10": -0.29, "C12": 0.05, "C15": -0.08, "O17": -0.82}, "work_function_eV": {"clean": 5.15, "with_it": 4.6}, "d_band_centre_of_the_bonded_atoms_when_clean_eV": -1.72, "largest_move_of_a_slab_atom_Å": 0.22, "wavenumbers_cm-1": "1600i 138 174 184 217 222 239 264 299 303 341 361 372 389 469 503 527 575 656 679 741 770 809 834 852 922 940 961 990 1004 1036 1125 1144 1170 1208 1233 1237 1286 1291 1348 1398 1406 1435 1549 2742 2907 2911 2927 2946 2961 2975", "structure_Å": "C1 0.00 0.00 0.53; C2 -1.16 0.86 0.67; C3 -1.36 1.70 1.93; H4 -2.44 1.86 2.10; H5 -1.00 1.10 2.79; C6 -0.70 3.12 1.96; H7 -0.63 3.45 3.01; H8 -1.44 3.82 1.49; C9 0.64 3.31 1.29; C10 1.76 2.48 1.44; H11 3.14 2.69 1.71; C12 1.73 1.12 2.13; H13 2.74 0.87 2.52; H14 1.05 1.14 3.00; C15 1.35 0.05 1.11; H16 1.76 -0.95 1.33; O17 4.51 2.57 1.53; Rh(s) 0.45 -0.11 -1.46; Rh(s) -0.91 -1.82 0.01; Rh(s) -1.60 1.61 -1.24; Rh(s) -2.98 -0.12 0.05; Rh(s) 0.85 2.47 -0.67; Rh(s) 1.07 4.95 0.09; Rh(s) 3.24 3.32 0.06; Rh(s) 2.80 0.59 -0.58; Rh(s) 5.31 1.51 0.12"}}, "run_times": ["a search for a fragment's poses with the learned potential PET-MAD (88 atoms): 795 s on 16 vCPUs (Intel Xeon).", "a search for a step's saddles with the learned potential PET-MAD (89 atoms): 547 s on 16 vCPUs (AMD EPYC).", "rev-vdW-DF2 search for a saddle and its ends in our DFT code, with the learned potential PET-MAD choosing the steps, 2 runs (89 atoms): 891 to 916 s each on 16 vCPUs (AMD EPYC, Intel Xeon).", "rev-vdW-DF2 relaxation of a slab in our DFT code (72 atoms): 34 s on 16 vCPUs (AMD EPYC).", "rev-vdW-DF2 single point on a slab in our DFT code, with a search for lower electronic states, 3 runs (72 to 89 atoms): 25 to 623 s each on 16 vCPUs (AMD EPYC).", "r²SCAN+rVV10 single point on a slab in our DFT code, with a search for lower electronic states, 2 runs (72 to 89 atoms): 122 to 168 s each on 16 vCPUs (AMD EPYC).", "optB88-vdW single point on a slab in our DFT code, with a search for lower electronic states, 2 runs (72 to 89 atoms): 38 to 63 s each on 16 vCPUs (AMD EPYC).", "RPBE single point on a slab in our DFT code, with a search for lower electronic states, 2 runs (72 to 89 atoms): 29 to 95 s each on 16 vCPUs (AMD EPYC, Intel Xeon).", "searches for saddles and their ends with a learned potential, and not DFT (89 atoms): 20 s on one shared H100.", "rev-vdW-DF2 force constants of an adsorbate by finite differences in our DFT code, 3 runs (89 atoms): 616 to 1,750 s each on 16 vCPUs (AMD EPYC, Intel Xeon)."]}